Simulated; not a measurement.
{"stack_from_the_bottom_up": "Al(111) | MoSi2(110)", "subject": "The electrical resistance and the adhesion of a clean, sharp join of two conductors, as at the floor of a via in a chip's wiring.", "series": ["Sharp joins with Al(111) (what changes is the other conductor, and with it the match of the lattices)", "Sharp joins with MoSi2(110) (what changes is the other conductor, and with it the match of the lattices)"], "method": {"structure": "Plane-wave PAW r²SCAN in our DFT code, at 0 K, with a smooth cutoff centred on 450 eV and no spin–orbit coupling. The slab has 80 atoms and 51 Å², with vacuum beyond it and a dipole correction. Its crystals share one plane lattice, at which each bulk was relaxed along the normal. Each lead's outer planes keep that bulk's spacing, and the upper ones move as one block. The rest was relaxed with 16 k-points in the plane and 0.2 eV of Gaussian smearing, without spin.", "search": "The learned potentials PET-MAD-XS and PET-MAD proposed forms, in 360 relaxations and short anneals. Those varied each crystal's translation and twin, and the number of each lead's atoms at its face (by whole formula units), which come from or go to its bulk. 2 of 2 independent searches ended within 0.01 J/m² of PET-MAD's lowest. r²SCAN relaxed 5 forms, and the lowest that kept both leads' crystals whole is given. The faces, their terminations and orientation, and the repeat were chosen, and not searched. The interfaces were kept sharp, so mixing and reaction weren't tried.", "resistance": "Landauer transmission at zero bias between two semi-infinite perfect crystals, from plane-wave PAW DFT in our DFT code, in r²SCAN, PBEsol and LAK (the meta-GGA of Lebeda, Aschebrock and Kümmel), all on one structure. The junction's potential comes from a slab of 160 atoms, with about 15 Å or more of each crystal, k-points that span 38 Å or more, a Gaussian smearing of 0.1 eV and no search for lower electronic states. Each crystal's potential comes from a bulk run of its own. The plane waves fade out smoothly around 450 eV in r²SCAN, 300 eV in PBEsol and 570 eV in LAK. The conductance per area, G, is averaged over the electrons' energies at 300 K, with the atoms at rest, and is summed over 1,075 inequivalent k-points in r²SCAN, which the program refined. With G₁ and G₂ the perfect crystals' ballistic conductances, the specific resistance is 1/G − (1/G₁ + 1/G₂)/2, a formula that takes the arriving electrons' directions to be randomised. 1 fΩ m² is 10⁻¹⁵ Ω m².", "adhesion": "The work of adhesion parts two materials. A bare lead is left with a perfect, pure face, for which any atoms come from or go to its bulk. Each half keeps the stack's plane lattice, and was shaken and relaxed by r²SCAN, with no search for reconstructions. The energies are single points with 36 k-points and 0.15 eV of smearing, extrapolated to none, each with a search for lower electronic states, which tries other magnetic orders in r²SCAN only. PBEsol and RPBE use r²SCAN's structures, scaled evenly to their own mean volume of the two leads."}, "checks_and_errors": {"resistance": "This method missed its lab check. On sharp joins of 27 pairs of elemental metals, the main method differed from the resistances measured in cold, mostly sputtered multilayers by a factor of 1.8 on average, with 16 too high, and several off by over threefold. A magnet counted by a quarter of the sum of its two spins' resistances. Without the 4 pairs that mix most in those samples the mean factor was 1.6. Where two pairs' measurements differ by over 75%, it ordered them rightly 83% of the time. Through a layer of h-BN it was many orders of magnitude under the one measurement, whose transferred sheet may not have been in clean contact. We found no usable measurement for a conducting liner, a residue or a compound's join. As a second code, SIESTA with TBtrans repeated 88 of our smaller junctions in PBEsol, on the same structures and by the same formula. Of those, 53 had a liner or residue, and 81 were drawn at random. It gave no result on 2 more. It hadn't finished 2 more. Our DFT code's whole resistance differed from SIESTA's by a median 1.9%, and by at most 17%.", "adhesion": "Works of adhesion missed our lab check, on 12 similar pairs, nearly all with Cu. Clean cells at 0 K differed from the measurements, most of which were made hot, by 99% of their size on average (10 too high).", "our_tests_of_these_stacks": "In 12 stacks, longer leads with refined k-points moved the resistance by under 4%, but by 9% through graphene. In eight, denser k-points moved the work by under 1%. Relaxing 4 Å more of each lead moved the work by up to 3%, and the resistance by up to 4% in six joins and by 5, 9 and 21% through three crystalline films. In 12 joins drawn at random, a search of twice the effort from another seed found a form over 0.01 J/m² lower once, by 0.02 J/m². Another orientation can change both values far more. ", "limits": "A real join is often rough, mixed or contaminated. A small repeat has no widely spaced misfit dislocations, and fixes the crystals' orientation and strain."}, "layers_in_r²SCAN": {"lower Al": {"crystal": "fcc", "surface_cells": 7, "principal_strains_in_the_plane_percent": [2.5, 2.3], "strain_along_the_normal_percent": -1.9}, "upper MoSi2": {"crystal": "C11b", "surface_cells": 3, "principal_strains_in_the_plane_percent": [-2.2, -2.4], "strain_along_the_normal_percent": 0.8, "least_angle_between_its_closest_rows_and_those_of_the_crystal_below_deg": 19}, "atoms_added_to_the_lower_and_the_upper_lead's_perfect_face": [0, 0]}, "resistance": {"by_method": {"r²SCAN": {"specific_resistance_fOhm_m2": 9.02, "conductance_per_fOhm_m2": 0.07248, "perfect_crystal's_ballistic_conductance_per_fOhm_m2": {"lower Al": 1.32, "upper MoSi2": 0.114}, "percent_of_channels_reflected": {"lower Al": 94.5, "upper MoSi2": 36.3}, "percent_that_must_reflect_for_want_of_a_channel_at_the_same_wavevector_of_this_cell": {"lower Al": 91.0, "upper MoSi2": 0.0}, "program's_estimate_of_the_k_sum's_error_in_the_conductance_percent": 0.9}, "PBEsol": {"specific_resistance_fOhm_m2": 8.31, "conductance_per_fOhm_m2": 0.07833, "perfect_crystal's_ballistic_conductance_per_fOhm_m2": {"lower Al": 1.38, "upper MoSi2": 0.122}, "percent_of_channels_reflected": {"lower Al": 94.3, "upper MoSi2": 35.9}, "percent_that_must_reflect_for_want_of_a_channel_at_the_same_wavevector_of_this_cell": {"lower Al": 91.0, "upper MoSi2": 0.0}, "change_in_the_resistance_on_every_other_k_point_percent": 0.7}, "LAK": {"specific_resistance_fOhm_m2": 9.99, "conductance_per_fOhm_m2": 0.06589, "perfect_crystal's_ballistic_conductance_per_fOhm_m2": {"lower Al": 1.3, "upper MoSi2": 0.104}, "percent_of_channels_reflected": {"lower Al": 94.9, "upper MoSi2": 36.7}, "percent_that_must_reflect_for_want_of_a_channel_at_the_same_wavevector_of_this_cell": {"lower Al": 92.0, "upper MoSi2": 1.0}, "program's_estimate_of_the_k_sum's_error_in_the_conductance_percent": 0.9}}, "range_across_methods_as_percent_of_their_mean": 18.4, "what_it_adds_to_a_via_of_10_by_10_nm_in_r²SCAN_ohm": 90.2, "specific_resistance_if_the_join_scattered_every_electron_at_random_from_r²SCAN's_leads_fOhm_m2": 4.77}, "adhesion": {"lower Al | upper MoSi2": {"work_of_adhesion_J_m2": {"r²SCAN": 2.29, "PBEsol": 2.55, "RPBE": 1.99}, "work_functions_of_the_parted_faces_in_r²SCAN_eV": {"lower half": 4.17, "upper half": 4.1}}}, "with_copper_for_comparison": {"Cu(111) | Al(111)": {"specific_resistance_fOhm_m2": {"r²SCAN": 0.381, "PBEsol": 0.328, "LAK": 0.408}, "work_of_adhesion_J_m2": {"r²SCAN": 2.55, "PBEsol": 2.68, "RPBE": 1.96}}, "Cu(111) | MoSi2(110)": {"specific_resistance_fOhm_m2": {"r²SCAN": 14.8, "PBEsol": 13.5, "LAK": 16.3}, "work_of_adhesion_J_m2": {"r²SCAN": 2.84, "PBEsol": 3.14, "RPBE": 2.22}}}, "bonds_and_charges_in_r²SCAN": {"lower Al | upper MoSi2": {"spacing_of_the_two_first_layers_A": 2.33, "their_ranges_of_heights_A": [0.23, 0.15], "pairs_of_the_two_materials": {"Al-Si": {"shortest_A": 2.57, "within_2.78_A": {"per_nm2": 17.7, "mean_A": 2.65}}, "Al-Mo": {"shortest_A": 2.63, "within_3.19_A": {"per_nm2": 13.8, "mean_A": 2.78}}}, "atoms_at_the_interface": {"lower Al": {"Al": {"atoms": 7, "mean_bader_charge_e": 0.43}}, "upper MoSi2": {"Mo": {"atoms": 3, "mean_bader_charge_e": -0.23}, "Si": {"atoms": 6, "mean_bader_charge_e": -0.42}}}}, "the leads' deeper relaxed planes": {"lower Al": {"Al": {"atoms": 14, "mean_bader_charge_e": 0.01}}, "upper MoSi2": {"Mo": {"atoms": 6, "mean_bader_charge_e": 0.1}, "Si": {"atoms": 12, "mean_bader_charge_e": -0.04}}}, "net_bader_charge_e_per_nm2": {"lower Al": 6.2, "upper MoSi2": -6.2}}, "notes": ["In r²SCAN, PBEsol and LAK: a crystal has few channels. "], "structure": {"about": "The relaxed slab. Its first 14 atoms and its next 18 are perfect crystal, which the lower and the upper lead continue.", "cell_A": [[7.655, 0.0, 0.0], [-3.8367, 6.624, 0.0], [0.0, 0.0, 34.0]], "atoms_A": [["Al", 3.267, 5.055, 8.762], ["Al", 6.553, 1.27, 8.762], ["Al", -1.653, 4.108, 8.762], ["Al", 1.633, 0.323, 8.762], ["Al", 1.082, 3.162, 8.762], ["Al", 0.532, 6.001, 8.762], ["Al", 3.818, 2.216, 8.762], ["Al", 2.17, 6.318, 6.5], ["Al", 5.456, 2.533, 6.5], ["Al", -2.75, 5.372, 6.5], ["Al", 0.536, 1.587, 6.5], ["Al", -0.015, 4.426, 6.5], ["Al", 3.271, 0.641, 6.5], ["Al", 2.721, 3.48, 6.5], ["Mo", 4.083, 5.207, 24.835], ["Mo", 4.089, 0.791, 24.835], ["Mo", 0.258, 2.999, 24.835], ["Si", 6.636, 0.783, 24.835], ["Si", 2.805, 2.991, 24.835], ["Si", -1.026, 5.199, 24.835], ["Si", 1.542, 0.8, 24.835], ["Si", 5.366, 3.008, 24.835], ["Si", 1.536, 5.216, 24.835], ["Mo", -1.657, 4.103, 27.117], ["Mo", 2.167, 6.311, 27.117], ["Mo", 2.174, 1.895, 27.117], ["Si", -2.941, 6.303, 27.117], ["Si", 4.72, 1.887, 27.117], ["Si", 0.89, 4.095, 27.117], ["Si", -0.379, 6.32, 27.117], ["Si", -0.373, 1.904, 27.117], ["Si", 3.451, 4.112, 27.117], ["Al", -1.66, 4.11, 15.508], ["Al", 1.953, 0.294, 15.714], ["Al", 0.662, 5.716, 15.681], ["Al", 6.215, 1.302, 15.678], ["Al", 3.679, 2.484, 15.709], ["Al", 3.481, 5.307, 15.716], ["Al", 0.866, 2.91, 15.741], ["Al", 5.429, 2.537, 13.288], ["Al", -2.734, 5.409, 13.313], ["Al", 0.523, 1.549, 13.396], ["Al", 0.014, 4.383, 13.314], ["Al", 3.327, 0.654, 13.402], ["Al", 2.694, 3.518, 13.387], ["Al", 2.177, 6.319, 13.365], ["Al", 4.348, 3.806, 11.048], ["Al", 0.0, 0.009, 11.045], ["Al", -0.568, 2.828, 11.047], ["Al", -1.093, 5.683, 11.055], ["Al", 2.175, 1.897, 11.088], ["Al", 1.625, 4.726, 11.046], ["Al", 4.9, 0.947, 11.046], ["Mo", 2.169, 1.894, 17.986], ["Mo", -1.66, 4.102, 18.136], ["Mo", 2.168, 6.31, 17.981], ["Si", 0.882, 4.117, 18.012], ["Si", -2.951, 6.292, 17.994], ["Si", 4.747, 1.896, 17.997], ["Si", 3.456, 4.091, 18.0], ["Si", -0.407, 6.309, 17.982], ["Si", -0.37, 1.908, 17.99], ["Mo", 4.087, 0.791, 20.275], ["Mo", 0.27, 2.991, 20.281], ["Mo", 4.068, 5.212, 20.281], ["Si", 2.805, 2.99, 20.268], ["Si", -1.02, 5.207, 20.281], ["Si", 6.633, 0.784, 20.259], ["Si", 5.359, 2.998, 20.285], ["Si", 1.533, 5.215, 20.268], ["Si", 1.541, 0.795, 20.26], ["Mo", 2.164, 6.312, 22.562], ["Mo", 2.174, 1.893, 22.562], ["Mo", -1.658, 4.103, 22.563], ["Si", 4.72, 1.887, 22.554], ["Si", 0.89, 4.095, 22.552], ["Si", -2.942, 6.304, 22.551], ["Si", -0.374, 1.901, 22.552], ["Si", 3.448, 4.11, 22.552], ["Si", -0.381, 6.318, 22.555]]}, "run_times": ["r²SCAN relaxation of a bulk crystal, in our DFT code (1 atoms): 4 s on 8 vCPUs (AMD EPYC).", "r²SCAN relaxation of a bulk crystal, in our DFT code (3 atoms): 11 s on 16 vCPUs (AMD EPYC).", "r²SCAN relaxation of the bulk crystals on their common plane lattice, in our DFT code (3 atoms): 157 s on 16 vCPUs (Intel Xeon).", "search for the stack's forms with the learned potentials PET-MAD-XS and PET-MAD, 2 runs (80 atoms): 342 to 357 s each on 16 vCPUs (Intel Xeon).", "r²SCAN relaxation of the stack, in our DFT code, 5 runs (78 to 80 atoms): 75 to 349 s each on 16 vCPUs (AMD EPYC, Intel Xeon).", "r²SCAN single point of a strained bulk crystal, in our DFT code (1 atoms): 37 s on 16 vCPUs (AMD EPYC).", "r²SCAN single point, in our DFT code, 3 runs (35 to 80 atoms): 109 to 1,088 s each on 16 vCPUs (AMD EPYC, Intel Xeon).", "r²SCAN relaxation of one of the parted halves, in our DFT code, 2 runs (35 to 45 atoms): 18 to 39 s each on 16 vCPUs (AMD EPYC).", "PBEsol relaxation of a bulk crystal, in our DFT code (1 atoms): 4 s on 8 vCPUs (AMD EPYC).", "PBEsol relaxation of a bulk crystal, in our DFT code (3 atoms): 13 s on 16 vCPUs (AMD EPYC).", "PBEsol single point, in our DFT code, 3 runs (35 to 80 atoms): 35 to 363 s each on 16 vCPUs (AMD EPYC, Intel Xeon).", "RPBE relaxation of a bulk crystal, in our DFT code (1 atoms): 5 s on 8 vCPUs (AMD EPYC).", "RPBE relaxation of a bulk crystal, in our DFT code (3 atoms): 14 s on 16 vCPUs (AMD EPYC).", "RPBE single point, in our DFT code, 3 runs (35 to 80 atoms): 28 to 189 s each on 16 vCPUs (AMD EPYC, Intel Xeon).", "r²SCAN transmission in our DFT code, 2 runs (160 atoms): 43 to 202 s each on one H100.", "PBEsol transmission in our DFT code (160 atoms): 34 s on one H100.", "LAK transmission in our DFT code, 2 runs (160 atoms): 68 to 268 s each on one H100."]}